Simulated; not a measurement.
{"formula": "ErH3", "space_group": "P-3c1", "property": "Seebeck coefficient against doping and temperature", "of": {"carriers": "electrons"}, "method": {"name": "Boltzmann equation at a constant relaxation time, on r²SCAN's bands with spin–orbit coupling", "program": "VASP 6.6.1 and BoltzTraP2 26.3.1", "known_error": "In our tests on six undoped semimetals at 300 K, it had the wrong sign in four, and missed the measured coefficients by 9 to 177 μV/K. In later tests with our DFT code on ScAs and WSi₂, whose bands overlap by over 1 eV, it had the right signs, and missed their small coefficients by up to 7 μV/K. In our tests on 18 doped crystals with gaps under 1 eV in r²SCAN, it missed 76 measured coefficients by 24 μV/K in the median, and nine in ten by under 100."}, "notes": ["The bands are VASP's, with its own PAW files, since our DFT code can't give spin–orbit coupling with the PAW files that we made to hold 4f in the core. So their gap without the coupling can differ from the ground state's.", "BoltzTraP2 interpolated the bands from 148 k-points that symmetry leaves distinct, and misses further points near the edges by about 6 meV.", "The undoped values hang on the gap, and the coefficient above all on the assumption that electrons and holes have the same relaxation time.", "Each mass is that of one parabolic band with as many electrons and the same conductivity or Seebeck coefficient. Those are of the electrons alone, and count the undoped crystal's own among them.", "The values without an axis are for grains of all orientations side by side.", "While one sign of carrier conducts, the coefficient depends on how the relaxation time changes with energy, and not on its length. The second set of values has scattering in proportion to the density of states, which in doped crystals missed measurements by more, nearly always falling short, and sometimes had the wrong sign.", "Doping only moves the Fermi level in the static crystal's bands, which is crude at 10²¹ per cm³. Phonon drag and polarons are left out, and whether the crystal can be so doped or so heated isn't calculated.", "The remaining notes are on the crystal's structure and ground state.", "Er is calculated as trivalent, with its 4f electrons held in the core, so their moment and levels are left out. Its PAW file is pslibrary's, regenerated with an added f projector that was set by agreement with VASP."], "caution": "Some of these results are doubtful; see the notes after them.", "structure": {"cell": {"a": 6.219, "c": 6.497}, "sites": [["Er", "6f", 0.3375, 0, 0.25], ["H", "2a", 0, 0, 0.25], ["H", "4d", "1/3", "2/3", 0.1876], ["H", "12g", 0.0321, 0.3529, 0.9095]], "relaxed_in": "r²SCAN", "starting_structure": "a calculated one from the Materials Project"}, "values": {"net_doping_per_cm3": [1e+18, 1e+19, 1e+20, 1e+21], "seebeck_coefficient_microvolt_per_K": {"300 K": [4, -18, -56, null], "600 K": [7, -9, -84, null], "900 K": [9, -3, -86, null]}, "seebeck_coefficient_with_scattering_by_density_of_states_microvolt_per_K": {"300 K": [26, 3, -40, null], "600 K": [30, 18, -53, null], "900 K": [29, 22, -42, null]}, "seebeck_coefficient_by_axis_microvolt_per_K": {"a": {"300 K": [-2, -23, -56, null], "600 K": [0, -16, -86, null], "900 K": [2, -11, -89, null]}, "c": {"300 K": [14, -7, -55, null], "600 K": [21, 5, -80, null], "900 K": [23, 11, -78, null]}}, "conductivity_over_relaxation_time_1e18_per_ohm_m_s": {"300 K": [2.7, 2.8, 6.4, null], "600 K": [4.3, 4.3, 6.9, null], "900 K": [6.1, 6.1, 8.0, null]}, "conductivity_over_relaxation_time_by_axis_1e18_per_ohm_m_s": {"a": {"300 K": [2.7, 2.8, 6.7, null], "600 K": [4.3, 4.3, 7.2, null], "900 K": [6.2, 6.2, 8.3, null]}, "c": {"300 K": [2.7, 2.7, 5.8, null], "600 K": [4.3, 4.3, 6.4, null], "900 K": [6.1, 6.1, 7.5, null]}}, "undoped_seebeck_coefficient_microvolt_per_K": {"300 K": 6, "600 K": 9, "900 K": 10}, "undoped_seebeck_coefficient_with_scattering_by_density_of_states_microvolt_per_K": {"300 K": 29, "600 K": 31, "900 K": 30}, "undoped_seebeck_coefficient_by_axis_microvolt_per_K": {"a": {"300 K": 1, "600 K": 2, "900 K": 3}, "c": {"300 K": 16, "600 K": 22, "900 K": 24}}, "undoped_conductivity_over_relaxation_time_1e18_per_ohm_m_s": {"300 K": 2.7, "600 K": 4.3, "900 K": 6.2}, "undoped_conductivity_over_relaxation_time_by_axis_1e18_per_ohm_m_s": {"a": {"300 K": 2.7, "600 K": 4.3, "900 K": 6.2}, "c": {"300 K": 2.7, "600 K": 4.3, "900 K": 6.1}}, "undoped_carriers_of_each_sign_per_cm3": {"300 K": 1.3e+19, "600 K": 2.7e+19, "900 K": 4.2e+19}, "fermi_level_above_the_conduction_band_bottom_eV": {"300 K": [0.0, 0.01, 0.12, null], "600 K": [-0.01, 0.0, 0.11, null], "900 K": [-0.01, 0.0, 0.11, null]}, "conductivity_mass_in_electron_masses": {"300 K": [0.3, 0.31, 0.44, null], "600 K": [0.39, 0.39, 0.44, null], "900 K": [0.42, 0.43, 0.45, null]}, "seebeck_mass_in_electron_masses": {"300 K": [0.44, 0.42, 0.42, null], "600 K": [0.42, 0.41, 0.42, null], "900 K": [0.42, 0.42, 0.43, null]}, "highest_power_factor_over_relaxation_time_1e10_W_per_m_K2_s": {"300 K": 2.0, "600 K": 6.3, "900 K": 12}, "doping_at_that_power_factor_per_cm3": {"300 K": 1e+20, "600 K": 2e+20, "900 K": 3e+20}, "seebeck_coefficient_at_that_power_factor_microvolt_per_K": {"300 K": -52, "600 K": -72, "900 K": -80}, "gap_of_these_bands_eV": 0.0}, "ground_state": {"method": "r²SCAN", "program": "our DFT code", "energy_above_hull_meV_per_atom": 0, "magnetic_order_without_4f_moments": "none"}, "notes_on_the_results": {"notes": ["The undoped crystal's own electrons and holes change the coefficient by 10 μV/K or more up to 10¹⁹ per cm³ at 300 K, up to 10²⁰ at 600 K and up to 10²⁰ at 900 K, and the second set's often at heavier doping and lower temperature too. Those values, of which some even have their sign reversed, hang on the gap, and on giving electrons and holes the same relaxation time. r²SCAN can close a real gap. In our DFT code and without spin–orbit coupling, HSE06 gives these bands a gap of 0.15 eV.", "The bands have next to no gap or overlap, against a gap or overlap of under 0.05 eV without spin–orbit coupling. A narrow gap or an overlap can change much with the method, and these results with it. The 4f electrons of Er are held in the core. That leaves out their moments, which would scatter the carriers, and their levels, which may lie in the gap and trap them.", "Within 0.3 eV of their bottom, the conduction bands have minima at a point near k = (0.04, 0, 0.07) (one valley). Here k is in the reciprocal axes of the conventional cell. Valleys with a barrier of under 15 meV between them count as one.", "If the real crystal has a gap, even HSE06 may leave it too narrow or closed, since the structure was relaxed without one, which can move the bonds that set it.", "A null Seebeck coefficient at one doping is where the Fermi level would lie over 0.5 eV beyond the gap, which wasn't calculated.", "The highest power factor is sought among the dopings of 10¹⁷ to 10²¹ per cm³ that give the coefficient the carriers' own sign, and leave the Fermi level within 0.5 eV of the gap. At 300, 600 and 900 K its coefficient is under 100 μV/K in size, so the carriers' own conduction of heat would leave a poor thermoelectric.", "The remaining notes are on the crystal's structure and ground state.", "The ground state's bands, in r²SCAN, touch or overlap only slightly, and that functional can close a real gap."]}, "run_times": {"this_property": ["VASP, r²SCAN single point, 2 runs (24 atoms): 63 s (3×3×3 k-mesh, light settings) and 3.0 min (5×5×5 k-mesh) on 4 vCPUs (AMD EPYC).", "VASP, r²SCAN single point with band energies (24 atoms, 5×5×5 k-mesh, bands at 377 k-points): 10 min on 16 vCPUs (AMD EPYC).", "VASP, r²SCAN+SOC single point with band energies, 4 runs (24 atoms, 5×5×5 k-mesh): from 8.6 min (bands at 27 k-points) to 18 min (bands at 51 k-points) on 16 vCPUs (AMD EPYC), summing to 53 min.", "BoltzTraP2, band interpolation and Boltzmann transport (24 atoms, 4 bands, 148 irreducible k-points): 7 s on 4 vCPUs (AMD EPYC).", "BoltzTraP2, band interpolation and search for valleys (24 atoms, 4 bands, 148 irreducible k-points): 6 s on 4 vCPUs (AMD EPYC).", "Together these used 17 vCPU-hours."]}}